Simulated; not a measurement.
{"material": "amorphous Si₇₁Zn₂₉ oxide", "family": "silicate glasses and oxynitrides", "design": {"base": "Si", "second": "Zn", "second_percent": 29, "third": null, "third_percent": 0, "fourth": null, "fourth_percent": 0, "nitrogen": 0}, "nominal_atomic_percent": {"O": 63.1, "Si": 26.2, "Zn": 10.7}, "method": "One cell of this glass, which learned potentials quenched from the melt and DFT then relaxed. One cell's values scatter about the glass's. Springs kept the hot anions from pairing. So fast a quench leaves more disorder than a real glass has, and the composition may really crystallise or unmix. VASP then calculated the cells in r²SCAN+rVV10 at one k-point, without spin. A cell counts as relaxed if no force is over 0.15 eV/Å. A learned potential proposes how the ions follow a strain or a field, and directions in which it slides are pinned. That can leave one cell's modulus a fifth too high. The moduli are Voigt's averages, an upper bound. Neighbours are counted within 1.32 times the cation's usual distance to its three nearest anions, and their means are over the cations. The mean bond length averages each kind of bond's median. The formation energy is from the elements' crystals and molecules, whose runs had their own cutoff and k-meshes, with no correction. The electrons' responses are plain r²SCAN's. The spectrum is of independent electrons on a finer mesh, with the empty bands raised by HSE06's shift. Tauc's line is fitted where α is 30,000 to 200,000 per cm, and no gap is given where it ends well below the cells' lowest transitions. The index is at 633 nm, from ε∞ in a finite field, with that spectrum's dispersion.", "check_against_measurements": {"summary": "Against measurements on dense films and bulk glasses of oxides and oxynitrides, this method's mean error, and its root-mean-square error in a change, were: density 1% low and 5% (45 cases); Young's modulus 18% low and 21% (29 cases); index 1% high and 3% (34 cases); dielectric constant κ 3% low and 37% (76 cases); Tauc gap 13% low and 23% (31 cases, and 1 with no value). Over amorphous materials of all sorts, they were 1% high and 2% for 50 bond lengths, and 1% high and 13% for 53 coordination numbers. No formation energy or thermal conductivity was compared.", "properties": {"density": {"bar": "met", "least_change_taken_as_resolved": "12%"}, "Young's modulus": {"bar": "missed, with an error in a change of 21% (23% among films), against a bar of 11% and 64% for predicting no change", "least_change_taken_as_resolved": "26%"}, "refractive index": {"bar": "missed, with an error in a change of 4.1% among films, against a bar of 3.5% and 19% for predicting no change", "least_change_taken_as_resolved": "7%"}, "dielectric constant κ": {"bar": "missed, with an error in a change of 37% (45% among films), against a bar of 15% and 90% for predicting no change", "least_change_taken_as_resolved": "57%"}, "Tauc gap": {"bar": "missed, with an error in a change of 23%, against a bar of 9% and 39% for predicting no change", "least_change_taken_as_resolved": "26%"}, "mean bond length": {"bar": "missed, with an error in a change of 2.7% among films, against a bar of 2% and 22% for predicting no change", "least_change_taken_as_resolved": "4%"}, "mean coordination number": {"bar": "missed, with an error in a change of 13% (15% among films), against a bar of 10% and 69% for predicting no change", "least_change_taken_as_resolved": "17%"}}}, "atoms_in_the_cell": {"O": 63, "Si": 26, "Zn": 11}, "density_g_per_cm3": 2.876, "youngs_modulus_gpa": 61.473, "mean_coordination": 3.946, "mean_bond_length_angstrom": 1.723, "formation_energy_ev_per_atom": -2.637, "static_dielectric_constant": 5.379, "refractive_index": 1.555, "tauc_gap_ev": 4.675, "bulk_modulus_gpa": 43.869, "shear_modulus_gpa": 24.27, "electronic_dielectric_constant": 2.382, "hse06_gap_between_levels_at_gamma_ev": 4.36, "failures": [], "structure_from_the_learned_potential": {"cubic_cell_side_angstrom": 11.266, "positions_angstrom": {"O": [[9.891, 5.83, 7.591], [10.312, 8.995, 3.87], [2.177, 7.918, 3.095], [2.407, 3.076, 7.366], [8.237, 5.192, 3.733], [4.175, 6.347, 2.346], [2.901, 9.267, 5.264], [11.063, 8.836, 9.881], [0.3, 7.648, 6.618], [10.771, 10.963, 5.374], [7.627, 4.913, 8.778], [3.437, 1.051, 11.22], [5.454, 3.589, 9.231], [8.493, 9.462, 5.803], [4.141, 9.582, 2.973], [8.705, 9.225, 1.908], [3.884, 3.314, 1.587], [2.033, 6.675, 0.721], [2.545, 9.689, 0.237], [7.214, 1.674, 8.562], [5.522, 5.667, 6.632], [1.659, 10.542, 3.219], [8.939, 10.931, 9.557], [11.175, 8.863, 1.349], [5.798, 1.985, 0.393], [6.56, 7.727, 1.861], [6.249, 5.298, 11.155], [5.916, 4.206, 4.435], [9.229, 0.851, 7.19], [5.385, 6.337, 9.079], [4.716, 1.2, 8.378], [8.074, 3.176, 11.11], [1.867, 5.307, 3.063], [6.78, 3.713, 2.1], [8.655, 7.033, 9.763], [6.301, 10.39, 1.838], [4.384, 0.89, 2.381], [1.255, 2.428, 2.271], [9.716, 2.098, 9.43], [5.643, 3.0, 6.714], [2.131, 2.248, 4.777], [5.796, 11.197, 4.36], [10.374, 5.936, 4.959], [0.342, 1.764, 6.618], [10.298, 1.665, 2.943], [10.584, 2.924, 0.544], [0.117, 10.716, 7.929], [4.656, 10.191, 7.05], [0.997, 5.101, 6.47], [7.308, 8.955, 11.01], [10.48, 4.268, 2.804], [3.557, 4.458, 5.57], [9.931, 4.69, 9.964], [2.931, 10.766, 9.119], [9.873, 6.819, 2.475], [5.435, 8.422, 5.115], [0.975, 0.314, 10.978], [3.979, 7.785, 7.239], [8.668, 11.171, 3.888], [3.18, 5.488, 7.956], [8.052, 2.55, 4.106], [7.987, 1.397, 1.782], [2.706, 0.567, 6.73]], "Si": [[4.243, 8.911, 6.111], [5.166, 4.292, 5.852], [10.039, 8.433, 2.384], [9.608, 3.236, 10.574], [7.288, 3.909, 3.652], [8.688, 1.034, 8.71], [10.749, 0.426, 6.824], [5.195, 10.874, 2.932], [9.539, 10.081, 4.769], [7.191, 9.136, 1.361], [9.071, 5.678, 8.98], [1.928, 1.921, 6.345], [7.165, 2.543, 0.997], [3.755, 0.044, 7.832], [2.464, 4.591, 6.823], [11.013, 2.922, 2.094], [4.307, 1.834, 1.06], [11.018, 6.172, 6.427], [6.201, 4.98, 9.553], [5.792, 2.363, 8.21], [8.718, 1.348, 3.226], [4.519, 6.364, 7.717], [2.65, 9.33, 3.657], [9.817, 5.569, 3.508], [2.496, 6.52, 2.246], [2.531, 11.077, 10.673]], "Zn": [[10.92, 10.911, 9.838], [1.142, 1.033, 3.69], [4.976, 4.912, 1.354], [7.036, 7.043, 11.115], [2.564, 3.596, 3.167], [9.033, 8.943, 10.024], [5.211, 7.718, 3.235], [1.125, 8.076, 11.181], [0.165, 8.766, 8.012], [1.052, 10.387, 1.382], [6.798, 9.935, 5.267]]}}, "structure_relaxed_by_dft": {"cubic_cell_side_angstrom": 11.237, "positions_angstrom": {"O": [[9.867, 5.835, 7.566], [10.302, 8.965, 3.861], [2.145, 7.898, 3.086], [2.418, 3.067, 7.364], [8.215, 5.181, 3.705], [4.155, 6.332, 2.354], [2.885, 9.231, 5.259], [11.038, 8.804, 9.836], [0.292, 7.648, 6.56], [10.763, 10.957, 5.34], [7.618, 4.893, 8.753], [3.423, 1.053, 11.183], [5.432, 3.593, 9.212], [8.493, 9.434, 5.811], [4.111, 9.566, 2.972], [8.673, 9.204, 1.926], [3.873, 3.317, 1.581], [2.013, 6.642, 0.723], [2.538, 9.657, 0.241], [7.187, 1.672, 8.539], [5.518, 5.663, 6.612], [1.633, 10.523, 3.223], [8.908, 10.892, 9.522], [11.134, 8.856, 1.325], [5.782, 1.965, 0.382], [6.54, 7.706, 1.864], [6.245, 5.282, 11.143], [5.895, 4.204, 4.411], [9.197, 0.848, 7.152], [5.395, 6.337, 9.066], [4.676, 1.215, 8.36], [8.06, 3.165, 11.065], [1.854, 5.287, 3.088], [6.764, 3.694, 2.081], [8.64, 7.005, 9.764], [6.274, 10.378, 1.844], [4.355, 0.9, 2.381], [1.271, 2.401, 2.259], [9.699, 2.084, 9.385], [5.633, 2.996, 6.691], [2.142, 2.247, 4.765], [5.772, 11.174, 4.366], [10.354, 5.892, 4.936], [0.337, 1.79, 6.598], [10.283, 1.648, 2.944], [10.565, 2.88, 0.529], [0.12, 10.701, 7.896], [4.656, 10.177, 7.025], [0.997, 5.094, 6.478], [7.287, 8.946, 10.989], [10.452, 4.243, 2.774], [3.546, 4.457, 5.558], [9.929, 4.675, 9.931], [2.915, 10.724, 9.091], [9.854, 6.797, 2.451], [5.431, 8.403, 5.103], [0.968, 0.315, 10.952], [3.969, 7.774, 7.229], [8.643, 11.131, 3.885], [3.195, 5.469, 7.952], [8.025, 2.536, 4.093], [7.983, 1.384, 1.764], [2.686, 0.556, 6.708]], "Si": [[4.236, 8.893, 6.096], [5.156, 4.289, 5.832], [10.015, 8.411, 2.373], [9.599, 3.22, 10.532], [7.266, 3.898, 3.632], [8.658, 1.025, 8.676], [10.725, 0.443, 6.794], [5.164, 10.855, 2.937], [9.53, 10.047, 4.763], [7.164, 9.124, 1.366], [9.058, 5.663, 8.957], [1.929, 1.924, 6.334], [7.152, 2.527, 0.978], [3.74, 0.042, 7.812], [2.464, 4.584, 6.82], [11.002, 2.898, 2.076], [4.289, 1.836, 1.053], [10.991, 6.16, 6.398], [6.197, 4.973, 9.539], [5.767, 2.365, 8.192], [8.698, 1.335, 3.217], [4.525, 6.361, 7.708], [2.622, 9.306, 3.654], [9.797, 5.545, 3.481], [2.474, 6.495, 2.251], [2.525, 11.045, 10.644]], "Zn": [[10.897, 10.875, 9.805], [1.097, 1.028, 3.717], [4.959, 4.907, 1.354], [7.044, 7.02, 11.123], [2.565, 3.576, 3.192], [8.999, 8.919, 9.989], [5.196, 7.692, 3.245], [1.12, 8.055, 11.153], [0.177, 8.75, 7.971], [1.04, 10.378, 1.386], [6.795, 9.924, 5.271]]}}, "run_times": ["melt and quench on the learned potential PET-MAD-S 1.6 (with VASP's single points, to correct its pressure), 6 runs (98 to 100 atoms): 5,827 to 8,968 s each on 4 vCPUs (AMD EPYC).", "r²SCAN+rVV10 relaxation in VASP, 6 runs (98 to 100 atoms): 526 to 1,661 s each on 16 vCPUs (AMD EPYC, Intel Xeon).", "r²SCAN response to a field in VASP, 4 runs (98 to 100 atoms): 959 to 1,743 s each on 16 vCPUs (AMD EPYC, Intel Xeon).", "r²SCAN+rVV10 force constants in VASP, 4 runs (98 to 100 atoms): 1,171 to 1,593 s each on 16 vCPUs (AMD EPYC, Intel Xeon).", "r²SCAN+rVV10 elastic constants in VASP, 6 runs (98 to 100 atoms): 1,760 to 3,809 s each on 16 vCPUs (AMD EPYC, Intel Xeon).", "HSE06 levels in VASP, 4 runs (98 to 100 atoms): 145 to 299 s each on 16 vCPUs (AMD EPYC, Intel Xeon).", "r²SCAN optical spectrum in VASP, 4 runs (98 to 100 atoms): 578 to 855 s each on 16 vCPUs (AMD EPYC, Intel Xeon).", "r²SCAN response to a field in VASP (again, by damped steps, as the Born charges had missed their sum rule) (100 atoms): 2,779 s on 16 vCPUs (AMD EPYC)."]}